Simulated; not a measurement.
{"step": "Al(CH3)* → Al* + CH3*", "face": "Rh(100)", "about": "Part of a network of reactions for the thermal atomic layer deposition of Rh on itself. The slab was cut from the crystal at rev-vdW-DF2's lattice (a = 3.811 Å), and is 7.6 Å thick, with its lowest 60% of atoms held. In rev-vdW-DF2 its surface energy is 14% above that of the lowest face that was tried, (111). In rev-vdW-DF2's tests of this slab with Cl, CO and an adatom, a finer k-mesh than the energies' moved an energy of adsorption by up to 0.01 eV (0.6%), a wider cell (where the site was the same) by 0.007 eV (0.4%), and more held layers by 0.02 eV (1.1%), where the percentages are of those energies' mean size.", "method": "Plane-wave PAW DFT in our DFT code. rev-vdW-DF2 made the structures and vibrations, from starts that learned potentials proposed, and r²SCAN+rVV10, optB88-vdW and RPBE are single points on those structures. optB88-vdW is close kin to rev-vdW-DF2, so their agreement shows little, and RPBE has no dispersion, so it binds large fragments too weakly. A star marks what is adsorbed. Each fragment is alone in its cell on a clean face, where a film that grows is crowded and rough. Energies are electronic, with no zero-point energy unless they say so. The slab is Rh80, with its lowest 48 atoms held, in a cell of 1.16 nm² by 25 Å, with a dipole correction. Its k-mesh is 2×2 shifted for structures and 3×3 for energies, which are extrapolated from a Gaussian smearing of 0.2 eV. Each energy had a search for lower electronic states. rev-vdW-DF2's also tested for a magnet, and the other methods have spin only where it found one. Wavenumbers are with the slab held still, so by the reduced mass the stretch of a bond to one of its atoms is too low, by up to about half where that atom is much the lighter. Reactants and products are each at their lowest found, and apart, from runs that aren't among those timed here. Atoms count as bonded within 1.22 times the sum of their covalent radii plus 0.1 Å, and hollows of different stacking aren't told apart.", "search": "The learned potential PET-MAD began 18 scans and 40 guesses with the bonds half made, and refined the lowest, which it also tried at 24 other places. Another learned potential climbed from 32 copies of the lowest tops. DFT tried 2 of the lowest paths, and a lower one may exist. Moves between sites and conformers are taken to be faster than the step. One calculator jumped between all these structures, which is the likely cause of any warning on its trajectory's energy.", "known_errors": ["Against 15 barriers of small molecules on Ru, Rh, Ir and NiAl, derived from measurements (three are those of functionals that match molecular beams, one of them RPBE), the mean absolute error was 0.41 eV (46% of the mean size) in rev-vdW-DF2, 0.50 (55%) in r²SCAN+rVV10, 0.35 (39%) in optB88-vdW and 0.16 (18%) in RPBE. On average rev-vdW-DF2 put the 7 from the gas 0.56 eV (77%) too low, the 5 splittings on the surface 0.29 eV (31%) too low and the 3 recombinations 0.28 eV (22%) too high. In rev-vdW-DF2, 29 differences between them of over 0.2 eV (0.87 on average) were 58% off, and 86% had the right sign. So rev-vdW-DF2 missed our pass mark (0.2 eV and 25%, with differences under 50% off and 85% right in sign). RPBE met it. Trends between faces are barely tested. No measured case had a halogen, a precursor or a large ligand, or was on Mo or a silicide.", "In all 26 whole reactions that were checked against tabulated enthalpies (of metal halides, carbonyls and RuO₄), all four methods put the way from the gaseous precursor to the film too far uphill, by a mean 1.6 to 1.9 eV a molecule (47% to 57% of the mean size). Their spread doesn't show this error, and how it's shared among the steps is unknown.", "A random 162 steps were searched again on PET-MAD alone, about three times as hard and from another seed. In rev-vdW-DF2 its top was over 0.1 eV lower (about 14% of a typical barrier) in 24, and that much higher in 11. Only 10 of the lower ones were converged saddles that lead to the products, and those were at most 0.5 eV lower.", "As a test of the program alone, VASP made r²SCAN+rVV10 single points on the same structures for 1099 steps of smaller fragments without spin. Its barriers differed from our DFT code's by a mean 0.004 eV (0.6% of their mean size), and by at most 0.03."], "outcome": "The top is a saddle that was converged on DFT's forces, with a negative curvature along its mode. DFT relaxations from its two sides gave the structures before and after it. Those could stop at 0.05 eV/Å, so either may be a shelf and no true minimum.", "top_above_the_reactants_eV": {"rev-vdW-DF2": 0.61, "r²SCAN+rVV10": 0.61, "optB88-vdW": 0.65, "RPBE": 0.97, "range": "0.36 eV, 51% of their mean size (0.04 eV without RPBE)"}, "reaction_energy_eV": {"rev-vdW-DF2": 0.23, "r²SCAN+rVV10": 0.19, "optB88-vdW": 0.31, "RPBE": 0.66, "range": "0.47 eV, 135% of their mean size (0.12 eV without RPBE)", "signs": "agree"}, "rates": {"about": "By transition-state theory, at kT/h over the highest in free energy of the top and the two sides, with no tunnelling, diffusion or count of equivalent paths. Where two fragments meet, a constant is per site, and is to be multiplied by both coverages. The adsorbate's atoms vibrate harmonically on a rigid slab, with imaginary modes and those under 50 cm⁻¹ raised to that, which understates the entropy of what is loosely bound.", "°C": [200, 300, 400], "forward": {"rev-vdW-DF2_zero_point_change_to_the_top_eV": -0.03, "rev-vdW-DF2_prefactor_over_the_top_at_300_°C_per_s": "9.5e+11", "log10_rate_constant_per_s": {"rev-vdW-DF2": [5.8, 6.9, 7.6], "r²SCAN+rVV10": [5.8, 6.9, 7.6], "optB88-vdW": [5.3, 6.5, 7.3], "RPBE": [1.9, 3.7, 4.9], "range": [3.9, 3.2, 2.7], "range_without_RPBE": [0.5, 0.4, 0.3]}}, "backward": {"rev-vdW-DF2_zero_point_change_to_the_top_eV": 0.0, "rev-vdW-DF2_prefactor_over_the_top_at_300_°C_per_s": "1.3e+13", "log10_rate_constant_per_s": {"rev-vdW-DF2": [9.1, 9.8, 10.3], "r²SCAN+rVV10": [8.6, 9.4, 10.0], "optB88-vdW": [9.4, 10.0, 10.5], "RPBE": [9.8, 10.4, 10.8], "range": [1.2, 1.0, 0.8], "range_without_RPBE": [0.8, 0.6, 0.5]}}}, "in_rev-vdW-DF2": {"apart": {"Al(CH3)*": "Al to 4 Rh", "Al*": "Al to 4 Rh", "CH3*": "C to 2 Rh; H to 1 Rh"}, "along_the_path": {"before": {"eV_against_the_top_on_the_structures_mesh": -0.07, "parting_Al1–C2_Å": 2.26, "bonded": "Al to 4 Rh; C to 1 Rh"}, "top": {"eV_against_the_top_on_the_structures_mesh": 0.0, "parting_Al1–C2_Å": 2.85, "bonded": "Al to 4 Rh; C to 1 Rh"}, "after": {"eV_against_the_top_on_the_structures_mesh": -0.16, "parting_Al1–C2_Å": 3.24, "bonded": "Al to 4 Rh; C to 2 Rh; H to 1 Rh"}}, "at_the_top": {"bonds_to_the_slab_Å": {"Al1–Rh(s)": [2.43, 2.45, 2.45, 2.45], "C2–Rh(s)": [2.12]}, "own_bonds_Å": {"C2–H3": 1.11, "C2–H4": 1.11, "C2–H5": 1.11}, "bader_charge_e": 1.21, "bader_charges_e": {"Al1": 1.42, "C2": -0.19, "H3": 0.01, "H4": -0.04, "H5": 0.01}, "work_function_eV": {"clean": 5.37, "with_it": 4.92}, "d_band_centre_of_the_bonded_atoms_when_clean_eV": -1.69, "largest_move_of_a_slab_atom_Å": 0.17, "wavenumbers_cm-1": "78i 53i 123 231 235 276 420 626 672 1162 1333 1357 2829 2903 2911", "structure_Å": "Al1 0.00 0.00 1.52; C2 1.97 -1.97 2.14; H3 1.77 -3.05 2.27; H4 1.46 -1.44 2.97; H5 3.06 -1.78 2.26; Rh(s) -1.34 -1.42 0.04; Rh(s) -1.36 1.36 0.03; Rh(s) 1.44 -1.44 0.15; Rh(s) 1.42 1.34 0.04"}}, "run_times": ["a search for a fragment's poses with the learned potential PET-MAD (85 atoms): 163 s on 16 vCPUs (AMD EPYC).", "a search for a step's saddles with the learned potential PET-MAD (85 atoms): 1,329 s on 16 vCPUs (Intel Xeon).", "rev-vdW-DF2 search for a saddle and its ends in our DFT code, with the learned potential PET-MAD choosing the steps (85 atoms): 941 s on 16 vCPUs (AMD EPYC).", "rev-vdW-DF2 relaxation of a slab in our DFT code (80 atoms): 67 s on 16 vCPUs (Intel Xeon).", "rev-vdW-DF2 single point on a slab in our DFT code, with a search for lower electronic states, 3 runs (80 to 85 atoms): 36 to 542 s each on 16 vCPUs (AMD EPYC).", "r²SCAN+rVV10 single point on a slab in our DFT code, with a search for lower electronic states, 2 runs (80 to 85 atoms): 157 to 412 s each on 16 vCPUs (AMD EPYC, Intel Xeon).", "optB88-vdW single point on a slab in our DFT code, with a search for lower electronic states, 2 runs (80 to 85 atoms): 65 to 129 s each on 16 vCPUs (AMD EPYC, Intel Xeon).", "RPBE single point on a slab in our DFT code, with a search for lower electronic states, 2 runs (80 to 85 atoms): 41 to 153 s each on 16 vCPUs (AMD EPYC, Intel Xeon).", "searches for saddles and their ends with a learned potential, and not DFT (85 atoms): 17 s on one shared H100.", "rev-vdW-DF2 force constants of an adsorbate by finite differences in our DFT code (85 atoms): 1,362 s on 16 vCPUs (Intel Xeon)."]}